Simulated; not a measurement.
{"formula": "VCoRuSi", "space_group": "F-43m", "property": "optical response and colour of a metal", "method": {"name": "r²SCAN", "program": "dft", "known_error": "In our tests on 21 metals, its reflectance near 633 nm missed the measured one by 4 percentage points in the median, but by 19 to 28 in copper, TiN and AuAl₂, and in an earlier test by 38 in VN."}, "notes": ["The spectrum is that of independent particles, without local fields or spin–orbit coupling. The free electrons' damping isn't calculated, but taken as 0.1 eV. The transitions between bands are smeared by 0.1 eV, and their lifetimes, which would smooth peaks and dips, are left out.", "A reflectance is a flat surface's at normal incidence, and the colour is that of its mirror reflection in daylight. They and ε are means over polarisations. The film is free-standing and has that mean ε, and the sunlight is AM1.5G. The sphere is far smaller than the wavelength, and a value for a range is a mean over photon energy.", "These are the figures of the magnetic order that is given, and can change much with that order. The plasma energy and colour can be far off if the moments are false.", "The lowest plasmon is taken as the first energy at which ε₁ rises through zero with an ε₂ under 2, or under 5 if that zero is sharp. The strongest peak of energy loss can lie far higher. Over 8 eV ε₁ often grazes zero, so the plasmon can be many eV wide, and another zero could have counted. Its energy hasn't been tested against measurement.", "The remaining notes are on the crystal's structure and ground state.", "r²SCAN puts the magnetic metals Cr, Fe and Co too low in energy beside many of their compounds, so one that has been made can seem unstable, most of all where that element is among its competing phases.", "r²SCAN can give a metal moments that are too large, or that the real one lacks, and can choose the wrong order."], "values": {"unscreened_plasma_energy_of_free_electrons_eV": 1.62, "lowest_plasmon_eV": 20.76, "interband_onset_eV": null, "reflectance_percent": {"450 nm": 62, "550 nm": 55, "633 nm": 48, "650 nm": 47}, "permittivity_at_633_nm": {"ε1": 27, "ε2": 11}, "interband_ε2": {"0.5 eV": 25, "0.75 eV": 25, "1 eV": 29, "1.25 eV": 19, "1.5 eV": 12, "2 eV": 12, "3 eV": 34, "5 eV": 12}, "colour_CIELAB": {"L*": 79, "a*": -2, "b*": -7, "C*": 7}, "sunlight_absorbed_by_an_opaque_piece_percent": 48, "daylight_through_a_10_nm_film_percent": 15, "absorption_of_a_small_sphere_in_water_um2_per_um3": {"400 to 700 nm": 4.6, "700 to 1350 nm": 3.2}, "mean_interband_ε2_from_800_to_2500_nm": 23}, "structure": {"cell": {"a": 5.798}, "sites": [["V", "4a", 0, 0, 0], ["Co", "4c", 0.25, 0.25, 0.25], ["Ru", "4d", 0.75, 0.75, 0.75], ["Si", "4b", 0.5, 0.5, 0.5]], "relaxed_in": "r²SCAN", "starting_structure": "a calculated one from the Open Quantum Materials Database"}, "ground_state": {"method": "r²SCAN", "program": "dft", "energy_above_hull_meV_per_atom": 18, "magnetic_order": "ferromagnetic"}, "notes_on_the_results": {"notes": ["The mean ε₁ first rises through zero at 0.22 eV, but with an ε₂ of 23 that is too damped to count as a plasmon. The lowest zero that is sharp, or has little loss, is the plasmon at 20.76 eV.", "Up to 8 eV, the mean ε₂ of the transitions between bands has local peaks of 33 at 0.9 eV and 43 at 2.8 eV. It is already over 1 at 0.3 eV, the lowest energy that is looked at, so no onset is given. A clear window, in which it stays under 1 just above the plasmon, is looked for only where the plasmon lies under 5 eV.", "Between 0.5 and 5 eV, a small sphere of it in water absorbs with its most prominent peak at 1.34 eV, where its cross-section for each volume is 3.9 μm² per μm³ and ε is 15 + 16i. By 5 eV that cross-section has risen further, to 46. The sphere's plasmon needs ε₁ near −3.5 and a small ε₂."]}, "run_times": {"this_property": ["r²SCAN single point with independent-particle optics (4 atoms, 16×16×16 k-mesh, 32 empty bands, spin-polarised): 11 min on 4 vCPUs (Intel Xeon)."]}}